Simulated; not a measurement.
{"formula": "Ca2Zn2Sn", "space_group": "Immm", "property": "plasma frequency and Fermi velocity", "method": {"name": "r²SCAN", "program": "The DFT code and BoltzTraP2 26.3.1", "known_error": "In our tests on 28 metals, its plasma frequencies missed the measured ones by 13% in the median and were mostly too high, most of all in the magnets Fe and FeSn, at 1.7 and 2.6 times the measured."}, "notes": ["BoltzTraP2 interpolated the bands from 903 irreducible k-points. The sums over the Fermi surface are at 300 K, without spin–orbit coupling. The plasma frequency is Drude's, unscreened. All electrons are taken to have one mean free path λ, which isn't calculated. Correlations that make electrons heavier are left out."], "caution": "The crystal's structure or ground state is in some doubt; see the notes after the results.", "values": {"plasma_frequency_eV": 4.26, "rms_fermi_velocity_1e5_m_per_s": 6.71, "resistivity_times_mean_free_path_1e-16_ohm_m2": 19.8, "lowest_plasma_frequency_eV": 3.35, "highest_plasma_frequency_eV": 5.23, "resistivity_times_mean_free_path_along_best_axis_1e-16_ohm_m2": 14.8, "resistivity_times_mean_free_path_along_worst_axis_1e-16_ohm_m2": 26.7}, "structure": {"cell": {"a": 4.412, "b": 5.78, "c": 9.425}, "sites": [["Ca", "4i", 0, 0, 0.2911], ["Zn", "4g", 0, 0.291, 0], ["Sn", "2b", 0, 0.5, 0.5]], "relaxed_in": "r²SCAN", "starting_structure": "a calculated one from the Alexandria database"}, "ground_state": {"method": "r²SCAN", "program": "dft", "energy_above_hull_meV_per_atom": 90, "magnetic_order": "none"}, "notes_on_the_results": {"notes": ["The plasma frequency is 5.23 eV along b, 4.00 along a and 3.35 along c, with a root mean square of 4.26. On their own k-mesh, these sums have 0.37 states per eV and atom at the Fermi level.", "The resistivity times λ is 14.8 × 10⁻¹⁶ Ω m² along b, 21.4 along a and 26.7 along c, with a harmonic mean of 19.8.", "The remaining notes are on the crystal's structure and ground state.", "Another structure of this formula, one from Alexandria in space group Cmmm, lies 25 meV per atom below the crystal."]}, "run_times": {"this_property": ["r²SCAN single point with band energies, 2 runs (5 atoms, 432 k-points): 17 s (bands at 136 k-points) and 39 s (bands at 298 k-points) on 4 vCPUs (Intel Xeon).", "r²SCAN single point with band energies, 3 runs (5 atoms, 432 k-points): from 7 s (bands at 320 k-points) to 13 s (bands at 903 k-points) on 16 vCPUs, summing to 33 s.", "BoltzTraP2, band interpolation and Boltzmann transport, 3 runs (5 atoms, 4 bands): from 9 s (136 irreducible k-points) to 11 s (298 irreducible k-points) on 4 vCPUs (AMD EPYC), summing to 30 s.", "Together these used 15 vCPU-minutes."]}}